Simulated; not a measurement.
{"material": "amorphous SiO₂/largely crystalline HfO₂ with an oxide layer of 75% P and 25% Li", "family": "dipole layers between amorphous silica and largely crystalline hafnia", "design": {"dopant": "Li", "codopant": "P", "share": 75}, "added_cations_1e14_per_cm2": {"Li": 1.81, "P": 5.44}, "method": "Learned potentials made this structure. NEP89 quenched the two films, and PET-MAD relaxed them, and then, with every mass set to 25 u, melted the middle of the stack at 5000 K, held it at 3200 K for 4.5 ps, cooled it to 1400 K in 9 ps and then to 100 K, and relaxed it. r²SCAN at 500 eV (PAW, Γ point, dipole correction) then relaxed it for up to 12 steps, towards 0.12 eV/Å. Atoms tagged 0 stayed where the potentials put them, and those tagged 2 moved as one body. The undoped stacks' and crystalline oxides' values were calculated beforehand in the DFT code, with the same PAW files. A threshold shift is the vacuum step of a blank, which is the same stack with a layer of HfO₂, less this stack's. In trials with P alone, no chain of bonds joined the silica to the hafnia in 3 of 16 cells. The shift of such a cell is that of two separate faces with the oxide between them, and not of a bonded gate stack.", "check_against_measurements": "This method missed its check: for six elements, differences between mean shifts were 0.32 V off, where 0.25 was allowed and predicting no change gives 0.44. That supports a large change's direction, and not its size. The other quantities are unchecked. No measured shift was compared for Li. No measured shift was compared for P.", "limits": "There is no silicon channel, gate metal or fixed charge, and the layer was put at the interface by hand. The potentials have no explicit long-range electrostatics. PET-MAD's energies favour large dipoles more than r²SCAN's do, so it probably exaggerates differences between layers. The slab's free faces can set its gap. The melt's height is fixed by an assumed volume for each oxide, which the added thickness mostly repeats.", "note": "This is one small glass. Its step scatters from glass to glass by 0.6 to 1.2 V, depending on the layer, so only the mean of many is a prediction. A state's shares are as the DFT code divides it among the atoms, and another division would give other shares.", "zero_of_the_shifts": "The blank only adds HfO₂ to HfO₂, which should shift nothing, yet its vacuum step lies 0.26 ± 0.05 V from that of the stack with no layer, for an unknown cause. So the zero of these shifts is unsure by about that much, and those from the blank were mostly more negative than the measured ones.", "threshold_shift_of_all_cells_V": {"mean": -0.681, "standard_error": 0.123, "cells": 127, "mean_from_the_stack_with_no_layer": -0.417}, "r2SCAN": {"vacuum_step_hafnia_less_silica_eV": 0.286, "slab_gap_eV": 3.465, "highest_filled_state_shares": {"O": 0.96, "Si": 0.0, "Hf": 0.04, "P": 0.0, "Li": 0.0}, "lowest_empty_state_shares": {"O": 0.59, "Si": 0.4, "Hf": 0.0, "P": 0.0, "Li": 0.0}, "threshold_shift_V": -1.874, "largest_force_left_eV_per_angstrom": 0.1, "dopants": {"Li": {"effective_coordination_number": 3.23, "oxygen_bond_angstrom": 2.002, "share_of_its_oxygens_on_Si": 0.0, "share_of_its_oxygens_on_Hf": 0.86}, "P": {"effective_coordination_number": 3.92, "oxygen_bond_angstrom": 1.535, "share_of_its_oxygens_on_Si": 0.09, "share_of_its_oxygens_on_Hf": 0.77}}, "Si_O_Si_bridges": 46, "oxygens_on_one_Si": 4, "O_O_bonds": 0}, "structure_from_the_learned_potentials": {"cell_angstrom": [10.5, 10.5, 30.0], "elements": "O Si O O Si O O O O O O O Si Si O O Si Si O O Si O O O O O O Si Si O Si Si O Si Si Si O Si O O O Si Si O O O O O Si Si O O Si Si O O O O O O Si O O O O Si O O O O Si O O O O Hf O O Hf O O O O O O O Hf O O O O O O Hf O O O O Hf O O O Hf Hf O O Hf Hf O O O O O O O O Hf O Hf O Hf Hf O Hf O Hf O Hf O Hf Hf O Hf O O Hf O Hf Hf O O Hf O Hf O P O P P O O Li O O O P O O O O O Li O P O O O P", "tags": "111010100010011100000100100111111011000101011111000100100001010010110010122222112211112221212122112212111122211111121222122221212111212122211211111111111111111111111111", "positions_angstrom": [[2.167, 6.477, 9.305], [1.695, 7.841, 12.137], [10.458, 1.886, 10.812], [10.174, 3.996, 5.381], [6.32, 2.147, 11.792], [6.128, 1.006, 5.859], [5.738, 1.713, 10.339], [4.032, 7.667, 8.482], [0.287, 7.834, 7.697], [8.171, 8.088, 8.046], [5.924, 0.892, 12.718], [9.475, 1.37, 5.772], [5.433, 10.312, 6.753], [2.92, 5.002, 9.449], [9.875, 8.466, 10.008], [8.987, 10.317, 11.59], [9.619, 8.668, 8.446], [2.504, 10.096, 7.014], [2.319, 4.42, 5.759], [2.261, 8.677, 6.212], [0.765, 8.012, 6.152], [6.772, 7.038, 10.038], [1.303, 0.606, 6.642], [10.314, 9.224, 5.541], [8.267, 7.681, 12.0], [5.412, 8.695, 6.435], [7.575, 3.194, 5.683], [1.924, 4.933, 12.924], [6.098, 9.859, 13.146], [4.202, 5.164, 10.468], [6.698, 7.398, 11.594], [8.938, 1.293, 10.915], [10.056, 4.271, 10.043], [4.936, 7.294, 7.178], [4.834, 4.94, 11.944], [0.65, 3.371, 10.814], [6.409, 2.52, 7.985], [6.594, 1.3, 9.046], [6.242, 6.45, 7.625], [2.023, 3.764, 10.048], [8.523, 5.543, 8.605], [9.395, 8.758, 11.53], [10.264, 0.127, 6.426], [8.142, 1.128, 9.51], [1.024, 3.712, 12.361], [2.376, 8.123, 13.567], [5.852, 6.182, 12.293], [5.953, 8.812, 11.912], [9.132, 2.937, 6.089], [0.816, 5.0, 6.013], [6.099, 10.469, 8.236], [2.482, 8.457, 10.848], [6.217, 2.586, 6.36], [9.75, 4.507, 8.478], [1.525, 6.226, 12.04], [9.269, 3.171, 7.693], [0.504, 5.069, 7.611], [4.152, 6.164, 6.301], [0.719, 6.55, 5.449], [5.069, 9.55, 14.326], [3.755, 4.588, 6.532], [3.546, 4.809, 12.966], [2.544, 9.824, 8.607], [3.454, 4.271, 8.096], [0.232, 8.512, 12.396], [7.463, 6.754, 8.618], [5.668, 3.567, 12.175], [7.956, 2.26, 11.798], [3.888, 0.28, 6.612], [4.923, 3.544, 6.033], [2.699, 8.127, 9.257], [9.679, 10.195, 7.889], [1.446, 4.787, 19.689], [2.773, 2.445, 22.599], [0.048, 2.437, 22.794], [4.177, 7.686, 23.089], [2.806, 0.688, 24.55], [8.057, 0.689, 24.551], [8.21, 2.74, 20.346], [7.258, 9.92, 16.202], [0.041, 5.933, 22.798], [8.051, 4.188, 24.565], [9.369, 4.254, 21.001], [4.287, 5.709, 18.645], [9.366, 10.468, 18.466], [4.037, 7.686, 21.018], [9.424, 4.184, 23.09], [2.801, 4.185, 24.56], [0.367, 0.682, 24.609], [4.233, 4.418, 20.91], [2.765, 5.931, 22.602], [2.778, 7.83, 18.859], [8.015, 5.931, 22.604], [8.614, 9.515, 20.442], [8.024, 2.447, 22.604], [0.048, 9.432, 22.79], [3.455, 2.802, 18.722], [1.166, 10.255, 17.428], [1.515, 2.436, 24.182], [8.054, 7.684, 24.555], [1.369, 7.196, 20.815], [5.613, 7.691, 24.619], [1.473, 8.539, 15.229], [8.587, 4.44, 17.645], [7.63, 9.628, 13.78], [7.151, 4.27, 19.128], [4.177, 4.188, 23.089], [6.766, 2.439, 24.186], [5.294, 9.436, 22.797], [7.409, 5.45, 16.247], [9.316, 2.88, 18.674], [1.259, 0.097, 15.032], [6.799, 9.646, 19.89], [4.827, 9.507, 17.915], [9.518, 5.896, 18.575], [0.363, 7.685, 24.614], [4.247, 7.571, 17.595], [5.617, 0.688, 24.612], [9.429, 7.682, 23.086], [5.61, 4.188, 24.618], [5.376, 0.359, 19.412], [4.183, 0.689, 23.086], [2.802, 7.684, 24.557], [6.761, 5.937, 24.189], [5.298, 2.44, 22.796], [5.136, 3.889, 19.218], [5.291, 5.939, 22.803], [2.515, 8.966, 20.539], [2.772, 9.435, 22.601], [3.05, 6.022, 20.36], [10.265, 5.986, 20.362], [6.188, 2.117, 20.044], [1.514, 9.432, 24.182], [9.065, 0.878, 20.943], [8.024, 9.435, 22.602], [1.649, 3.255, 18.4], [0.36, 4.183, 24.616], [9.434, 0.684, 23.084], [6.764, 9.436, 24.184], [3.776, 0.092, 20.498], [9.236, 7.684, 20.913], [1.51, 5.932, 24.186], [3.201, 0.908, 16.372], [4.941, 10.397, 16.086], [0.941, 1.486, 19.195], [1.002, 5.26, 15.944], [9.469, 8.863, 15.344], [0.353, 0.165, 18.766], [7.993, 9.043, 15.187], [5.883, 1.254, 17.541], [5.345, 3.643, 16.986], [8.3, 0.87, 17.116], [1.064, 2.149, 16.601], [3.192, 8.585, 16.134], [2.134, 4.692, 16.83], [6.533, 6.668, 16.234], [7.644, 2.684, 16.499], [6.402, 7.419, 17.551], [5.583, 1.77, 15.258], [1.473, 5.022, 14.48], [7.216, 7.629, 15.143], [4.077, 4.726, 16.114], [0.915, 6.783, 16.077], [6.145, 2.438, 16.509], [10.207, 4.552, 16.234], [5.06, 6.395, 15.841], [0.631, 9.621, 19.84], [1.691, 0.827, 16.29]]}, "structure_after_r2SCAN": {"cell_angstrom": [10.5, 10.5, 30.0], "elements": "O Si O O Si O O O O O O O Si Si O O Si Si O O Si O O O O O O Si Si O Si Si O Si Si Si O Si O O O Si Si O O O O O Si Si O O Si Si O O O O O O Si O O O O Si O O O O Si O O O O Hf O O Hf O O O O O O O Hf O O O O O O Hf O O O O Hf O O O Hf Hf O O Hf Hf O O O O O O O O Hf O Hf O Hf Hf O Hf O Hf O Hf O Hf Hf O Hf O O Hf O Hf Hf O O Hf O Hf O P O P P O O Li O O O P O O O O O Li O P O O O P", "tags": "111010100010011100000100100111111011000101011111000100100001010010110010122222112211112221212122112212111122211111121222122221212111212122211211111111111111111111111111", "positions_angstrom": [[2.19, 6.485, 9.369], [1.806, 8.067, 12.274], [10.472, 1.979, 10.884], [10.174, 3.996, 5.381], [6.336, 2.133, 11.814], [6.128, 1.006, 5.859], [5.76, 1.639, 10.371], [4.032, 7.667, 8.482], [0.287, 7.834, 7.697], [8.171, 8.088, 8.046], [5.965, 0.926, 12.813], [9.475, 1.37, 5.772], [5.433, 10.312, 6.753], [2.952, 5.007, 9.472], [9.896, 8.452, 9.997], [9.004, 10.343, 11.505], [9.619, 8.668, 8.446], [2.504, 10.096, 7.014], [2.319, 4.42, 5.759], [2.261, 8.677, 6.212], [0.765, 8.012, 6.152], [6.813, 7.135, 10.059], [1.303, 0.606, 6.642], [10.314, 9.224, 5.541], [8.338, 7.715, 12.026], [5.412, 8.695, 6.435], [7.575, 3.194, 5.683], [1.998, 5.036, 13.088], [6.27, 9.933, 13.341], [4.259, 5.173, 10.453], [6.764, 7.426, 11.653], [8.961, 1.344, 10.901], [10.082, 4.321, 10.041], [4.936, 7.294, 7.178], [4.874, 4.945, 11.94], [0.67, 3.469, 10.88], [6.409, 2.52, 7.985], [6.594, 1.3, 9.046], [6.242, 6.45, 7.625], [2.05, 3.786, 10.091], [8.523, 5.543, 8.605], [9.451, 8.793, 11.518], [10.264, 0.127, 6.426], [8.162, 1.202, 9.485], [1.016, 3.934, 12.397], [2.482, 8.664, 13.602], [5.924, 6.167, 12.273], [6.038, 8.8, 12.19], [9.132, 2.937, 6.089], [0.816, 5.0, 6.013], [6.099, 10.469, 8.236], [2.562, 8.5, 10.881], [6.217, 2.586, 6.36], [9.75, 4.507, 8.478], [1.68, 6.456, 12.401], [9.269, 3.171, 7.693], [0.504, 5.069, 7.611], [4.152, 6.164, 6.301], [0.719, 6.55, 5.449], [5.419, 9.807, 14.696], [3.755, 4.588, 6.532], [3.602, 4.825, 12.96], [2.544, 9.824, 8.607], [3.454, 4.271, 8.096], [0.291, 8.637, 12.375], [7.463, 6.754, 8.618], [5.677, 3.556, 12.14], [7.964, 2.271, 11.799], [3.888, 0.28, 6.612], [4.923, 3.544, 6.033], [2.722, 8.138, 9.299], [9.679, 10.195, 7.889], [1.878, 5.434, 20.01], [3.226, 3.099, 22.976], [0.501, 3.091, 23.17], [4.631, 8.341, 23.466], [3.259, 1.342, 24.927], [8.51, 1.343, 24.927], [8.613, 3.367, 20.741], [7.754, 10.454, 16.242], [0.494, 6.588, 23.175], [8.504, 4.842, 24.942], [9.805, 4.883, 21.373], [4.652, 6.274, 18.899], [9.89, 11.095, 18.758], [4.468, 8.307, 21.408], [9.877, 4.838, 23.466], [3.254, 4.84, 24.936], [0.82, 1.336, 24.986], [4.685, 5.059, 21.257], [3.218, 6.585, 22.979], [3.281, 8.482, 19.258], [8.468, 6.585, 22.98], [9.057, 10.144, 20.826], [8.477, 3.101, 22.98], [0.501, 10.086, 23.167], [3.83, 3.452, 18.977], [1.812, 10.852, 17.972], [1.968, 3.09, 24.558], [8.507, 8.339, 24.931], [1.815, 7.818, 21.157], [6.066, 8.345, 24.996], [1.624, 8.906, 15.346], [8.992, 5.053, 18.077], [7.877, 9.853, 13.827], [7.548, 4.888, 19.552], [4.63, 4.842, 23.466], [7.219, 3.094, 24.563], [5.747, 10.09, 23.174], [7.807, 6.005, 16.668], [9.729, 3.499, 19.093], [1.513, 0.48, 15.536], [7.269, 10.238, 20.143], [5.186, 10.118, 17.994], [9.96, 6.522, 18.929], [0.816, 8.339, 24.991], [4.534, 8.145, 17.828], [6.07, 1.342, 24.988], [9.882, 8.337, 23.463], [6.063, 4.842, 24.995], [5.825, 0.898, 19.618], [4.636, 1.344, 23.462], [3.255, 8.338, 24.933], [7.214, 6.591, 24.566], [5.752, 3.094, 23.173], [5.529, 4.471, 19.578], [5.744, 6.593, 23.18], [2.951, 9.602, 20.941], [3.225, 10.089, 22.978], [3.493, 6.664, 20.696], [10.703, 6.612, 20.731], [6.567, 2.663, 20.301], [1.967, 10.086, 24.558], [9.472, 1.514, 21.305], [8.477, 10.089, 22.979], [2.01, 3.894, 18.705], [0.813, 4.837, 24.992], [9.887, 1.338, 23.461], [7.217, 10.09, 24.56], [4.231, 0.658, 20.702], [9.696, 8.324, 21.279], [1.963, 6.586, 24.562], [3.671, 1.274, 16.454], [5.546, 11.029, 16.251], [1.366, 2.162, 19.605], [1.288, 5.54, 16.064], [9.843, 9.27, 15.331], [0.843, 0.815, 19.177], [8.357, 9.445, 15.266], [6.491, 1.768, 17.775], [5.836, 4.156, 17.35], [8.813, 1.403, 17.364], [1.631, 2.624, 16.947], [3.179, 8.67, 16.433], [2.48, 5.278, 17.01], [6.888, 7.183, 16.556], [8.173, 3.292, 16.815], [6.726, 8.038, 17.795], [6.141, 2.403, 15.517], [1.651, 4.916, 14.672], [7.607, 8.052, 15.406], [4.459, 5.287, 16.722], [1.033, 7.015, 15.784], [6.688, 3.026, 16.814], [10.576, 4.865, 16.654], [5.454, 6.856, 16.12], [1.053, 10.304, 20.302], [2.17, 1.253, 16.665]]}, "run_times": ["melt and quench of 2 cells with the learned potential PET-MAD, 64 runs (168 atoms): 2,181 to 4,657 s each on 4 vCPUs (AMD EPYC, Intel Xeon).", "r²SCAN relaxation, 128 runs (168 atoms): 106 to 568 s each on 16 vCPUs (AMD EPYC, Intel Xeon).", "HSE06 single point, 4 runs (168 atoms): 390 to 736 s each on 16 vCPUs (AMD EPYC, Intel Xeon)."]}